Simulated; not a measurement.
{"formula": "La3YSc4O12", "space_group": "Pm", "property": "Seebeck coefficient against doping and temperature", "of": {"carriers": "electrons"}, "method": {"name": "Boltzmann equation at a constant relaxation time, on HSE06's bands with spin–orbit coupling, as our own script fitted them to its levels and r²SCAN's", "program": "The DFT code and BoltzTraP2 26.3.1", "known_error": "In our only tests with gaps over 1 eV in r²SCAN, on three oxides and TiCoSb, whose gaps reach 2.2 eV, it fell short of all 14 measured coefficients, typically by a third. Our checks add no k-points between the lines that a note describes, so a value can occasionally be off by several times what they show, above all where many bands cross near an edge, as in a supercell."}, "notes": ["Each mass is that of one parabolic band with as many electrons and the same conductivity or Seebeck coefficient.", "The values without an axis are for grains of all orientations side by side. In so low a symmetry the axes are the conductivity's principal ones, which are found anew at each doping and temperature.", "While one sign of carrier conducts, the coefficient depends on how the relaxation time changes with energy, and not on its length. The second set of values has scattering in proportion to the density of states, which in doped crystals missed measurements by more, nearly always falling short, and sometimes had the wrong sign.", "Doping only moves the Fermi level in the static crystal's bands, which is crude at 10²¹ per cm³. Phonon drag and polarons are left out, and whether the crystal can be so doped or so heated isn't calculated.", "The remaining notes are on the crystal's structure and ground state.", "The gap in r²SCAN is typically 20 to 30% too narrow, by our tests."], "caution": "Some of these results are doubtful; see the notes after them.", "structure": {"cell": {"a": 5.615, "b": 8.053, "c": 5.783, "beta": 90.09}, "sites": [["La", "1a", 0, 0, 0], ["La", "1a", 0.4758, 0, 0.4926], ["La", "1b", 0.4996, 0.5, 0.5888], ["Y", "1b", 0.9705, 0.5, 0.101], ["Sc", "2c", 0.4875, 0.2546, 0.0416], ["Sc", "2c", 0.9912, 0.2534, 0.5444], ["O", "1a", 0.5857, 0, 0.07], ["O", "1a", 0.8922, 0, 0.5778], ["O", "1b", 0.0897, 0.5, 0.4876], ["O", "1b", 0.3607, 0.5, 0.008], ["O", "2c", 0.1942, 0.1965, 0.2468], ["O", "2c", 0.2945, 0.2012, 0.7395], ["O", "2c", 0.6984, 0.308, 0.3333], ["O", "2c", 0.7962, 0.3144, 0.8484]], "relaxed_in": "r²SCAN", "starting_structure": "a calculated one from the Materials Project"}, "values": {"net_doping_per_cm3": [1e+18, 1e+19, 1e+20, 1e+21], "seebeck_coefficient_microvolt_per_K": {"300 K": [-570, -373, -185, -57], "600 K": [-665, -468, -274, -114], "900 K": [-727, -529, -334, -157]}, "seebeck_coefficient_with_scattering_by_density_of_states_microvolt_per_K": {"300 K": [-524, -327, -141, -16], "600 K": [-606, -408, -214, -44], "900 K": [-657, -458, -262, -79]}, "seebeck_coefficient_by_axis_microvolt_per_K": {"best conducting": {"300 K": [-572, -374, -186, -55], "600 K": [-663, -465, -270, -101], "900 K": [-713, -515, -318, -134]}, "second": {"300 K": [-564, -367, -179, -54], "600 K": [-659, -461, -268, -114], "900 K": [-726, -528, -332, -160]}, "third": {"300 K": [-589, -392, -204, -73], "600 K": [-700, -502, -309, -155], "900 K": [-781, -582, -387, -212]}}, "conductivity_over_relaxation_time_1e18_per_ohm_m_s": {"300 K": [0.019, 0.19, 1.8, 15], "600 K": [0.017, 0.17, 1.6, 14], "900 K": [0.014, 0.14, 1.3, 11]}, "conductivity_over_relaxation_time_by_axis_1e18_per_ohm_m_s": {"best conducting": {"300 K": [0.027, 0.27, 2.6, 22], "600 K": [0.024, 0.24, 2.3, 19], "900 K": [0.019, 0.19, 1.8, 15]}, "second": {"300 K": [0.025, 0.25, 2.4, 18], "600 K": [0.021, 0.21, 2.0, 16], "900 K": [0.017, 0.17, 1.6, 14]}, "third": {"300 K": [0.0051, 0.051, 0.52, 5.7], "600 K": [0.0055, 0.055, 0.55, 5.8], "900 K": [0.0056, 0.056, 0.56, 5.6]}}, "fermi_level_above_the_conduction_band_bottom_eV": {"300 K": [-0.11, -0.05, 0.02, 0.17], "600 K": [-0.27, -0.15, -0.03, 0.15], "900 K": [-0.47, -0.29, -0.11, 0.11]}, "conductivity_mass_in_electron_masses": {"300 K": [1.5, 1.5, 1.5, 1.9], "600 K": [1.7, 1.7, 1.7, 2.1], "900 K": [2.1, 2.1, 2.1, 2.5]}, "seebeck_mass_in_electron_masses": {"300 K": [1.8, 1.8, 1.8, 1.9], "600 K": [1.9, 1.9, 1.9, 2.1], "900 K": [2.0, 2.0, 2.1, 2.2]}, "highest_power_factor_over_relaxation_time_1e10_W_per_m_K2_s": {"300 K": 6.6, "600 K": 18, "900 K": 28}, "doping_at_that_power_factor_per_cm3": {"300 K": 2e+20, "600 K": 7e+20, "900 K": 1e+21}, "seebeck_coefficient_at_that_power_factor_microvolt_per_K": {"300 K": -139, "600 K": -137, "900 K": -157}, "gap_of_these_bands_eV": 5.91}, "ground_state": {"method": "r²SCAN", "program": "dft", "energy_above_hull_meV_per_atom": 13, "magnetic_order": "none"}, "notes_on_the_results": {"notes": ["The bands are r²SCAN's, corrected by a fit to HSE06's own levels at 51 k-points. Near the edges the fit misses a point that is left out of it by about 10 meV, on average.", "The bands have a gap of 5.91 eV, against a gap of 4.58 eV in r²SCAN with spin–orbit coupling. HSE06 places f bands only roughly, so these results would be unreliable if the narrow f bands of La lay near a band edge, which this calculation doesn't tell.", "Within 0.3 eV of their bottom, the conduction bands have minima at Γ (one valley), at Γ (one valley, 0.23 eV higher) and at Γ (one valley, 0.29 eV higher).", "The sums count the calculated bands' states within 1.2 eV of the band edges, with BoltzTraP2's limit on the Fermi function's argument (fd._FD_XMAX) set to 60. For the second set, our script finds the mean squared velocity at each energy in bins of 0.005 meV, on up to eight randomly shifted k-meshes.", "BoltzTraP2 interpolated the bands from 540 k-points that symmetry leaves distinct, and misses further points near the edges by about 1 meV. The crystal's lattice planes lie up to 8.1 Å apart, so each k-point near a band edge was put on a line of 12 across the zone, at right angles to those planes. As a check, the sums were repeated with lines of half as many, and with a Fourier series that is smoother from one line to the next, each time with other random shifts. That changes the given tables of Seebeck coefficients and conductivities by 1% or less, with a coefficient's size taken as at least 86 μV/K and at most 500.", "The highest power factor is sought among the dopings of 10¹⁷ to 10²¹ per cm³ that give the coefficient the carriers' own sign, and leave the Fermi level within 0.5 eV of the gap. At 900 K it is still rising at one of those limits."]}, "run_times": {"this_property": ["r²SCAN+SOC single point with band energies, 6 runs (20 atoms, 36 k-points): from 16 s (bands at 9 k-points) to 67 s (bands at 55 k-points) on 16 vCPUs (AMD EPYC), summing to 3.6 min.", "Gaussian-process model of a hybrid's correction to the bands, 4 runs: 2 to 3 s each on 4 vCPUs, summing to 9 s.", "HSE06+SOC single point with band energies, 4 runs (20 atoms, 16 k-points, light settings): from 3.9 min (bands at 12 k-points) to 6.3 min (bands at 9 k-points) on 16 vCPUs, summing to 20 min.", "r²SCAN+SOC single point with band energies, 5 runs (20 atoms, 36 k-points): from 58 s (bands at 81 k-points) to 5.3 min (bands at 82 k-points) on 16 vCPUs (Intel Xeon), summing to 12 min.", "BoltzTraP2, band interpolation and Boltzmann transport, 3 runs (20 atoms, 52 bands): from 58 s (540 irreducible k-points) to 83 s (306 irreducible k-points) on 4 vCPUs (AMD EPYC), summing to 3.5 min.", "BoltzTraP2, band interpolation and search for valleys (20 atoms, 52 bands, 138 irreducible k-points): 5 s on 4 vCPUs (AMD EPYC).", "Together these used 9.8 vCPU-hours."]}}